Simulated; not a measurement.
{"formula": "LaCu2GaGe", "space_group": "P4/nmm", "property": "plasma frequency and Fermi velocity", "method": {"name": "r²SCAN", "program": "The DFT code and BoltzTraP2 26.3.1", "known_error": "In our tests on 28 metals, its plasma frequencies missed the measured ones by 13% in the median and were mostly too high, most of all in the magnets Fe and FeSn, at 1.7 and 2.6 times the measured."}, "notes": ["BoltzTraP2 interpolated the bands from 288 irreducible k-points. The sums over the Fermi surface are at 300 K, without spin–orbit coupling. The plasma frequency is Drude's, unscreened. All electrons are taken to have one mean free path λ, which isn't calculated. Correlations that make electrons heavier are left out."], "values": {"plasma_frequency_eV": 4.93, "rms_fermi_velocity_1e5_m_per_s": 6.54, "resistivity_times_mean_free_path_1e-16_ohm_m2": 14.4, "lowest_plasma_frequency_eV": 4.3, "highest_plasma_frequency_eV": 5.22, "resistivity_times_mean_free_path_along_best_axis_1e-16_ohm_m2": 12.8, "resistivity_times_mean_free_path_along_worst_axis_1e-16_ohm_m2": 19.1}, "structure": {"origin_choice": 2, "cell": {"a": 4.223, "c": 10.141}, "sites": [["La", "2c", 0.25, 0.25, 0.2428], ["Cu", "2a", 0.75, 0.25, 0], ["Cu", "2c", 0.25, 0.25, 0.6306], ["Ga", "2b", 0.75, 0.25, 0.5], ["Ge", "2c", 0.25, 0.25, 0.871]], "relaxed_in": "r²SCAN", "starting_structure": "a calculated one from the Open Quantum Materials Database"}, "ground_state": {"method": "r²SCAN", "program": "dft", "energy_above_hull_meV_per_atom": 0, "magnetic_order": "none"}, "notes_on_the_results": {"notes": ["The plasma frequency is 5.22 eV in the ab plane and 4.30 along c, with a root mean square of 4.93. On their own k-mesh, these sums have 0.39 states per eV and atom at the Fermi level.", "The resistivity times λ is 12.8 × 10⁻¹⁶ Ω m² in the ab plane and 19.1 along c, with a harmonic mean of 14.4."]}, "run_times": {"this_property": ["r²SCAN single point with band energies (10 atoms, 256 k-points, bands at 50 k-points): 16 s on 4 vCPUs (AMD EPYC).", "r²SCAN single point with band energies, 4 runs (10 atoms, 256 k-points): from 8 s (bands at 126 k-points) to 19 s (bands at 320 k-points) on 16 vCPUs (AMD EPYC), summing to 56 s.", "BoltzTraP2, band interpolation and Boltzmann transport, 3 runs (10 atoms, 5 bands): from 9 s (126 irreducible k-points) to 11 s (288 irreducible k-points) on 4 vCPUs (AMD EPYC), summing to 30 s.", "Together these used 18 vCPU-minutes."]}}